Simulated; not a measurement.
{"material": "amorphous SiO₂/largely crystalline HfO₂ with an oxide layer of 50% Li and 50% Sc", "family": "dipole layers between amorphous silica and largely crystalline hafnia", "design": {"dopant": "Sc", "codopant": "Li", "share": 50}, "added_cations_1e14_per_cm2": {"Li": 3.63, "Sc": 3.63}, "method": "Learned potentials made this structure. NEP89 quenched the two films, and PET-MAD relaxed them, and then, with every mass set to 25 u, melted the middle of the stack at 5000 K, held it at 3200 K for 4.5 ps, cooled it to 1400 K in 9 ps and then to 100 K, and relaxed it. r²SCAN at 500 eV (PAW, Γ point, dipole correction) then relaxed it for up to 12 steps, towards 0.12 eV/Å. Atoms tagged 0 stayed where the potentials put them, and those tagged 2 moved as one body. The undoped stacks' and crystalline oxides' values were calculated beforehand in the DFT code, with the same PAW files. A threshold shift is the vacuum step of a blank, which is the same stack with a layer of HfO₂, less this stack's.", "check_against_measurements": "This method missed its check: for six elements, differences between mean shifts were 0.32 V off, where 0.25 was allowed and predicting no change gives 0.44. That supports a large change's direction, and not its size. The other quantities are unchecked. No measured shift was compared for Li. Measured with Sc alone, in other stacks: −0.05 V for a whole film of its oxide, with fixed charge taken out (Adachi et al., ECS Transactions 11(4), 157, 2007).", "limits": "There is no silicon channel, gate metal or fixed charge, and the layer was put at the interface by hand. The potentials have no explicit long-range electrostatics. PET-MAD's energies favour large dipoles more than r²SCAN's do, so it probably exaggerates differences between layers. The slab's free faces can set its gap. The melt's height is fixed by an assumed volume for each oxide, which the added thickness mostly repeats.", "note": "This is one small glass. Its step scatters from glass to glass by 0.6 to 1.2 V, depending on the layer, so only the mean of many is a prediction. A state's shares are as the DFT code divides it among the atoms, and another division would give other shares.", "zero_of_the_shifts": "The blank only adds HfO₂ to HfO₂, which should shift nothing, yet its vacuum step lies 0.26 ± 0.05 V from that of the stack with no layer, for an unknown cause. So the zero of these shifts is unsure by about that much, and those from the blank were mostly more negative than the measured ones.", "threshold_shift_of_all_cells_V": {"mean": -0.654, "standard_error": 0.082, "cells": 128, "mean_from_the_stack_with_no_layer": -0.389}, "r2SCAN": {"vacuum_step_hafnia_less_silica_eV": -0.91, "slab_gap_eV": 4.551, "highest_filled_state_shares": {"O": 0.95, "Si": 0.0, "Hf": 0.04, "Sc": 0.0, "Li": 0.01}, "lowest_empty_state_shares": {"O": 0.4, "Si": 0.0, "Hf": 0.6, "Sc": 0.0, "Li": 0.0}, "threshold_shift_V": -1.014, "largest_force_left_eV_per_angstrom": 0.084, "dopants": {"Li": {"effective_coordination_number": 3.07, "oxygen_bond_angstrom": 1.956, "share_of_its_oxygens_on_Si": 0.67, "share_of_its_oxygens_on_Hf": 0.58}, "Sc": {"effective_coordination_number": 4.61, "oxygen_bond_angstrom": 2.059, "share_of_its_oxygens_on_Si": 0.65, "share_of_its_oxygens_on_Hf": 0.53}}, "Si_O_Si_bridges": 40, "oxygens_on_one_Si": 17, "O_O_bonds": 0}, "structure_from_the_learned_potentials": {"cell_angstrom": [10.5, 10.5, 28.0], "elements": "O O O O O Si O Si O O O O Si O Si O Si O Si O O O O Si O Si Si Si O Si O O O Si O Si Si O Si Si O O Si O O Si O Si O O O O O O O Si Si O O O O Si O O O O O O Si O O Si O O O O Hf O Hf Hf Hf Hf O O O O O O O Hf O O O O O O Hf O Hf Hf O O O O O O Hf O O O O Hf O Hf O O O Hf O Hf O O O O Hf O O O O O Hf Hf Hf O O Hf Hf O O Hf O Hf Hf Hf Sc O O O Li Li O Li Sc Sc O O O O Li Sc", "tags": "1110100010101001100111111110100100011111110100100011001110100000010000101121112222212122212111212212111121221121212122222211221222121111121121121111111111111111", "positions_angstrom": [[3.555, 1.992, 10.055], [2.154, 8.279, 10.272], [6.026, 5.52, 11.233], [7.817, 4.798, 8.096], [5.006, 3.487, 12.244], [1.522, 1.25, 6.345], [5.402, 3.393, 7.839], [4.64, 0.647, 6.476], [9.422, 8.668, 14.828], [2.52, 8.545, 5.525], [4.06, 4.596, 9.896], [1.077, 5.396, 6.825], [4.337, 0.66, 9.527], [9.558, 6.74, 8.057], [8.636, 4.002, 6.939], [9.355, 1.076, 9.336], [9.371, 5.364, 11.955], [3.071, 0.876, 6.231], [10.462, 2.067, 8.698], [1.948, 8.674, 12.783], [8.462, 6.102, 15.058], [7.577, 6.887, 9.63], [6.797, 0.403, 17.0], [5.42, 3.196, 13.809], [2.074, 0.441, 11.529], [7.516, 4.812, 15.37], [1.537, 9.387, 11.375], [1.106, 8.886, 6.242], [8.218, 6.56, 12.132], [4.436, 5.568, 5.844], [0.708, 10.421, 5.782], [8.962, 1.29, 11.865], [4.964, 9.688, 5.842], [10.241, 6.297, 6.637], [1.336, 2.779, 5.739], [6.519, 9.692, 11.381], [4.571, 4.833, 11.439], [7.873, 9.797, 10.484], [5.487, 1.53, 17.776], [9.202, 0.18, 10.736], [3.53, 5.751, 12.23], [9.324, 5.044, 10.29], [2.011, 4.146, 6.372], [6.768, 5.336, 16.764], [1.316, 8.785, 7.869], [4.153, 4.334, 8.323], [2.2, 2.814, 12.272], [5.995, 3.208, 6.314], [0.04, 7.7, 5.859], [4.352, 5.691, 7.464], [0.821, 2.546, 10.043], [0.291, 5.849, 12.482], [7.597, 3.036, 6.209], [9.241, 5.176, 5.97], [3.057, 10.25, 9.222], [2.146, 1.999, 10.903], [6.929, 6.808, 11.099], [9.753, 3.099, 7.68], [6.054, 8.123, 11.343], [5.626, 4.54, 5.45], [3.855, 8.33, 7.764], [4.02, 8.399, 6.134], [4.667, 7.1, 5.398], [5.421, 1.825, 5.71], [1.115, 1.322, 7.89], [5.356, 0.092, 10.653], [2.792, 3.655, 7.725], [5.012, 0.698, 8.06], [2.661, 8.774, 8.786], [3.067, 4.83, 5.33], [6.502, 1.974, 13.908], [8.626, 5.834, 9.025], [4.262, 0.636, 17.027], [7.354, 8.023, 16.941], [2.007, 2.167, 22.669], [4.055, 2.778, 14.575], [10.497, 10.4, 15.169], [5.437, 8.504, 18.501], [7.257, 8.564, 22.242], [2.006, 5.978, 21.147], [0.257, 8.565, 22.245], [0.257, 3.314, 22.244], [7.257, 7.091, 20.854], [6.826, 2.604, 17.897], [0.256, 9.816, 20.66], [10.45, 0.753, 16.99], [0.258, 1.843, 20.854], [5.508, 7.419, 22.668], [0.258, 4.566, 20.662], [7.334, 9.489, 18.493], [9.005, 9.858, 22.615], [0.254, 1.628, 14.048], [1.992, 5.894, 19.011], [3.529, 8.57, 16.784], [9.006, 2.167, 22.668], [8.55, 0.735, 15.196], [3.758, 8.564, 22.245], [7.256, 1.842, 20.854], [5.432, 7.335, 16.835], [5.506, 5.978, 21.146], [8.816, 0.543, 18.917], [1.863, 3.575, 18.015], [8.34, 3.396, 15.541], [9.202, 8.575, 18.384], [2.006, 7.418, 22.67], [0.249, 6.07, 16.991], [5.506, 0.729, 21.144], [9.007, 7.417, 22.67], [5.519, 0.537, 19.115], [2.073, 0.552, 18.973], [3.755, 4.564, 20.663], [0.34, 9.834, 18.481], [7.256, 9.815, 20.658], [2.022, 7.16, 17.225], [3.755, 9.814, 20.661], [9.083, 3.909, 12.597], [2.004, 9.859, 22.618], [2.006, 0.729, 21.145], [0.257, 7.092, 20.855], [9.007, 0.729, 21.143], [5.507, 2.168, 22.669], [5.506, 4.61, 22.62], [1.997, 8.531, 18.747], [8.91, 5.722, 19.029], [7.257, 3.314, 22.245], [3.757, 1.842, 20.855], [2.046, 10.46, 15.066], [3.756, 7.09, 20.858], [7.254, 4.565, 20.661], [2.004, 4.609, 22.621], [7.334, 4.521, 18.569], [9.007, 5.978, 21.145], [9.296, 7.523, 16.464], [4.463, 2.831, 18.084], [6.254, 4.529, 14.352], [3.646, 4.559, 18.519], [3.699, 9.771, 18.505], [9.006, 4.607, 22.618], [5.556, 5.491, 19.041], [8.553, 1.732, 17.062], [5.507, 9.86, 22.618], [0.25, 4.639, 18.49], [3.348, 8.969, 14.75], [3.757, 3.313, 22.246], [2.003, 6.622, 13.043], [9.24, 3.368, 18.102], [4.283, 0.031, 13.806], [2.358, 7.155, 14.933], [8.923, 2.938, 10.965], [0.567, 3.313, 13.009], [6.915, 9.932, 12.911], [8.344, 7.576, 13.766], [8.674, 2.127, 13.74], [2.782, 1.461, 13.817], [0.593, 8.713, 16.682], [3.796, 5.994, 17.079], [10.454, 9.641, 11.014], [5.353, 8.426, 15.12], [2.666, 1.916, 17.665], [6.183, 0.004, 14.595]]}, "structure_after_r2SCAN": {"cell_angstrom": [10.5, 10.5, 28.0], "elements": "O O O O O Si O Si O O O O Si O Si O Si O Si O O O O Si O Si Si Si O Si O O O Si O Si Si O Si Si O O Si O O Si O Si O O O O O O O Si Si O O O O Si O O O O O O Si O O Si O O O O Hf O Hf Hf Hf Hf O O O O O O O Hf O O O O O O Hf O Hf Hf O O O O O O Hf O O O O Hf O Hf O O O Hf O Hf O O O O Hf O O O O O Hf Hf Hf O O Hf Hf O O Hf O Hf Hf Hf Sc O O O Li Li O Li Sc Sc O O O O Li Sc", "tags": "1110100010101001100111111110100100011111110100100011001110100000010000101121112222212122212111212212111121221121212122222211221222121111121121121111111111111111", "positions_angstrom": [[3.469, 2.054, 10.002], [2.061, 8.319, 10.249], [5.912, 5.623, 11.161], [7.817, 4.798, 8.096], [4.788, 3.6, 12.163], [1.522, 1.25, 6.345], [5.402, 3.393, 7.839], [4.64, 0.647, 6.476], [8.999, 9.016, 14.717], [2.52, 8.545, 5.525], [3.949, 4.672, 9.862], [1.077, 5.396, 6.825], [4.288, 0.726, 9.51], [9.558, 6.74, 8.057], [8.636, 4.002, 6.939], [9.379, 1.053, 9.324], [9.253, 5.549, 11.949], [3.071, 0.876, 6.231], [10.462, 2.067, 8.698], [1.944, 8.803, 12.71], [8.079, 6.458, 14.937], [7.528, 6.894, 9.546], [6.315, 0.736, 16.812], [5.206, 3.424, 13.731], [1.935, 0.513, 11.386], [7.175, 5.146, 15.231], [1.444, 9.464, 11.31], [1.106, 8.886, 6.242], [8.089, 6.723, 12.056], [4.436, 5.568, 5.844], [0.708, 10.421, 5.782], [8.855, 1.422, 11.825], [4.964, 9.688, 5.842], [10.241, 6.297, 6.637], [1.336, 2.779, 5.739], [6.415, 9.777, 11.361], [4.447, 4.973, 11.387], [7.794, 9.881, 10.512], [4.993, 1.922, 17.592], [9.124, 0.257, 10.758], [3.418, 5.906, 12.174], [9.32, 5.132, 10.311], [2.011, 4.146, 6.372], [6.345, 5.654, 16.587], [1.316, 8.785, 7.869], [4.153, 4.334, 8.323], [2.054, 2.875, 12.261], [5.995, 3.208, 6.314], [0.04, 7.7, 5.859], [4.352, 5.691, 7.464], [0.766, 2.652, 10.014], [0.167, 6.032, 12.48], [7.597, 3.036, 6.209], [9.241, 5.176, 5.97], [3.067, 10.245, 9.213], [2.075, 2.073, 10.88], [6.823, 6.9, 10.986], [9.753, 3.099, 7.68], [5.942, 8.221, 11.19], [5.626, 4.54, 5.45], [3.855, 8.33, 7.764], [4.02, 8.399, 6.134], [4.667, 7.1, 5.398], [5.421, 1.825, 5.71], [1.115, 1.322, 7.89], [5.298, 0.241, 10.67], [2.792, 3.655, 7.725], [5.012, 0.698, 8.06], [2.661, 8.774, 8.786], [3.067, 4.83, 5.33], [6.256, 2.183, 13.821], [8.626, 5.834, 9.025], [3.744, 1.047, 16.868], [6.899, 8.356, 16.849], [1.511, 2.579, 22.497], [3.88, 3.129, 14.6], [10.138, 10.712, 15.1], [4.974, 8.892, 18.397], [6.761, 8.976, 22.07], [1.509, 6.39, 20.975], [-0.24, 8.977, 22.073], [-0.239, 3.726, 22.072], [6.761, 7.503, 20.682], [6.343, 2.967, 17.665], [-0.24, 10.228, 20.488], [10.057, 1.123, 16.891], [-0.239, 2.255, 20.682], [5.011, 7.831, 22.496], [-0.239, 4.978, 20.49], [6.856, 9.862, 18.348], [8.508, 10.27, 22.443], [-0.09, 1.972, 14.062], [1.505, 6.28, 18.85], [3.124, 8.908, 16.659], [8.509, 2.579, 22.496], [8.179, 1.02, 15.121], [3.261, 8.976, 22.073], [6.759, 2.254, 20.682], [4.993, 7.631, 16.793], [5.01, 6.39, 20.974], [8.306, 0.945, 18.76], [1.373, 3.966, 17.842], [8.006, 3.739, 15.436], [8.747, 8.986, 18.234], [1.51, 7.83, 22.498], [-0.207, 6.443, 16.841], [5.009, 1.141, 20.972], [8.51, 7.829, 22.498], [5.05, 0.937, 18.934], [1.605, 0.945, 18.826], [3.258, 4.976, 20.491], [-0.093, 10.192, 18.347], [6.76, 10.227, 20.486], [1.578, 7.52, 17.062], [3.258, 10.226, 20.489], [8.942, 4.099, 12.567], [1.508, 10.271, 22.446], [1.509, 1.141, 20.973], [-0.24, 7.504, 20.683], [8.51, 1.141, 20.971], [5.01, 2.58, 22.497], [5.009, 5.022, 22.448], [1.558, 8.914, 18.604], [8.409, 6.121, 18.836], [6.76, 3.726, 22.073], [3.26, 2.254, 20.683], [1.681, 10.685, 14.894], [3.26, 7.502, 20.686], [6.758, 4.977, 20.489], [1.507, 5.021, 22.449], [6.859, 4.877, 18.412], [8.51, 6.39, 20.973], [8.842, 7.883, 16.341], [3.993, 3.217, 17.979], [6.009, 4.805, 14.14], [3.151, 4.93, 18.368], [3.239, 10.154, 18.345], [8.51, 5.019, 22.446], [5.092, 5.94, 18.834], [8.12, 2.079, 16.948], [5.011, 10.272, 22.446], [-0.239, 5.024, 18.33], [3.037, 9.236, 14.604], [3.26, 3.725, 22.074], [1.888, 6.758, 13.018], [8.746, 3.732, 18.015], [4.039, 0.36, 13.821], [1.997, 7.419, 14.877], [9.048, 3.079, 10.938], [0.39, 3.462, 12.987], [6.718, 9.954, 12.919], [7.911, 7.972, 13.613], [8.406, 2.409, 13.665], [2.608, 1.77, 13.946], [0.165, 9.071, 16.55], [3.33, 6.323, 16.928], [10.331, 9.668, 11.086], [4.982, 8.641, 15.019], [2.156, 2.301, 17.584], [5.97, 0.229, 14.561]]}, "run_times": ["melt and quench of 2 cells with the learned potential PET-MAD, 64 runs (160 atoms): 2,253 to 5,041 s each on 4 vCPUs (AMD EPYC, Intel Xeon).", "r²SCAN relaxation, 128 runs (160 atoms): 98 to 742 s each on 16 vCPUs (AMD EPYC, Intel Xeon).", "HSE06 single point, 4 runs (160 atoms): 437 to 565 s each on 16 vCPUs (AMD EPYC)."]}